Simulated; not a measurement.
{"formula": "MgZn2", "space_group": "P6_3/mmc", "property": "plasma frequency and Fermi velocity", "method": {"name": "r²SCAN", "program": "The DFT code and BoltzTraP2 26.3.1", "known_error": "In our tests on 28 metals, its plasma frequencies missed the measured ones by 13% in the median and were mostly too high, most of all in the magnets Fe and FeSn, at 1.7 and 2.6 times the measured."}, "notes": ["BoltzTraP2 interpolated the bands from 222 irreducible k-points. The sums over the Fermi surface are at 300 K, without spin–orbit coupling. The plasma frequency is Drude's, unscreened. All electrons are taken to have one mean free path λ, which isn't calculated. Correlations that make electrons heavier are left out."], "values": {"plasma_frequency_eV": 5.13, "rms_fermi_velocity_1e5_m_per_s": 8.39, "resistivity_times_mean_free_path_1e-16_ohm_m2": 16.8, "lowest_plasma_frequency_eV": 5.03, "highest_plasma_frequency_eV": 5.17, "resistivity_times_mean_free_path_along_best_axis_1e-16_ohm_m2": 16.2, "resistivity_times_mean_free_path_along_worst_axis_1e-16_ohm_m2": 18.1}, "structure": {"cell": {"a": 5.131, "c": 8.426}, "sites": [["Mg", "4f", "1/3", "2/3", 0.0625], ["Zn", "2a", 0, 0, 0], ["Zn", "6h", 0.8306, 0.6612, 0.25]], "relaxed_in": "r²SCAN", "starting_structure": "a calculated one from the Materials Project"}, "ground_state": {"method": "r²SCAN", "program": "dft", "energy_above_hull_meV_per_atom": 0, "magnetic_order": "none"}, "notes_on_the_results": {"notes": ["The plasma frequency is 5.17 eV in the ab plane and 5.03 along c, with a root mean square of 5.13.", "The resistivity times λ is 16.2 × 10⁻¹⁶ Ω m² in the ab plane and 18.1 along c, with a harmonic mean of 16.8."]}, "run_times": {"this_property": ["r²SCAN single point with band energies (12 atoms, 320 k-points, bands at 48 k-points): 10 s on 4 vCPUs (AMD EPYC).", "r²SCAN single point with band energies, 4 runs (12 atoms, 320 k-points): from 7 s (bands at 105 k-points) to 22 s (bands at 320 k-points) on 16 vCPUs (AMD EPYC), summing to 53 s.", "BoltzTraP2, band interpolation and Boltzmann transport, 3 runs (12 atoms, 6 bands): from 10 s (222 irreducible k-points) to 12 s (105 irreducible k-points) on 4 vCPUs (AMD EPYC), summing to 34 s.", "Together these used 17 vCPU-minutes."]}}